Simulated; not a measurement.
{"formula": "TaIrCu", "space_group": "Imm2", "property": "optical response and colour of a metal", "method": {"name": "r²SCAN", "program": "dft", "known_error": "In our tests on 21 metals, its reflectance near 633 nm missed the measured one by 4 percentage points in the median, but by 19 to 28 in copper, TiN and AuAl₂, and in an earlier test by 38 in VN."}, "notes": ["The spectrum is that of independent particles, without local fields or spin–orbit coupling. The free electrons' damping isn't calculated, but taken as 0.1 eV. The transitions between bands are smeared by 0.1 eV, and their lifetimes, which would smooth peaks and dips, are left out.", "A reflectance is a flat surface's at normal incidence, and the colour is that of its mirror reflection in daylight. They and ε are means over polarisations. The film is free-standing and has that mean ε, and the sunlight is AM1.5G. The sphere is far smaller than the wavelength, and a value for a range is a mean over photon energy. The dip is the lowest clear local minimum from 390 to 750 nm, and its place is only rough.", "r²SCAN puts the filled d bands of Cu too high, so any transitions from them begin too low, in a true metal by some tenths of an eV.", "The lowest plasmon is taken as the first energy at which ε₁ rises through zero with an ε₂ under 2, or under 5 if that zero is sharp. The strongest peak of energy loss can lie far higher. Over 8 eV ε₁ often grazes zero, so the plasmon can be many eV wide, and another zero could have counted. Its energy hasn't been tested against measurement."], "values": {"unscreened_plasma_energy_of_free_electrons_eV": 4.99, "least_unscreened_plasma_energy_over_polarisations_eV": 2.85, "polarisation_of_plasmon_and_onset": "along a", "lowest_plasmon_eV": 15.06, "interband_onset_eV": null, "reflectance_percent": {"450 nm": 52, "550 nm": 48, "633 nm": 51, "650 nm": 52}, "permittivity_at_633_nm": {"ε1": 5.4, "ε2": 18}, "dip_in_reflectance": {"wavelength_nm": 570, "reflectance_percent": 48}, "interband_ε2": {"0.5 eV": 10, "0.75 eV": 13, "1 eV": 16, "1.25 eV": 28, "1.5 eV": 26, "2 eV": 17, "3 eV": 21, "5 eV": 15}, "colour_CIELAB": {"L*": 75, "a*": 1, "b*": -3, "C*": 3}, "sunlight_absorbed_by_an_opaque_piece_percent": 46, "daylight_through_a_10_nm_film_percent": 24, "width_of_hyperbolic_range_eV": 0.15, "absorption_of_a_small_sphere_in_water_um2_per_um3": {"400 to 700 nm": 10, "700 to 1350 nm": 4.4}, "mean_interband_ε2_from_800_to_2500_nm": 19}, "structure": {"cell": {"a": 2.856, "b": 3.737, "c": 8.172}, "sites": [["Ta", "2a", 0, 0, 0], ["Ir", "2a", 0, 0, 0.3317], ["Cu", "2a", 0, 0, 0.6701]], "relaxed_in": "r²SCAN", "starting_structure": "a calculated one from the Alexandria database"}, "ground_state": {"method": "r²SCAN", "program": "dft", "energy_above_hull_meV_per_atom": 46, "magnetic_order": "none"}, "notes_on_the_results": {"notes": ["The free electrons' plasma energy is 4.99 eV (6.3 along a, 5.2 along b and 2.8 along c). The plasmon is given for light polarised along a, where the crystal conducts best. That polarisation's ε₁ first rises through zero at 1.10 eV, but with an ε₂ of 15 that is too damped to count as a plasmon. The lowest zero that is sharp, or has little loss, is the plasmon at 15.06 eV.", "Up to 8 eV, the mean ε₂ of the transitions between bands has local peaks of 29 at 1.4 eV and 24 at 2.6 eV. For light polarised along a, the ε₂ of the transitions between bands is already over 1 at 0.3 eV, the lowest energy that is looked at, so no onset is given. A clear window, in which it stays under 1 just above the plasmon, is looked for only where the plasmon lies under 5 eV.", "At 633 nm, by axis, ε is 6.0 + 15i along a, −6.3 + 22i along b and 16 + 18i along c. Depending on the polarisation, it reflects 44% along a, 61% along b and 47% along c, a contrast of 17 points.", "The absorption of a small sphere of it in water has no strong, clear peak between 0.5 and 5 eV, but rises to 36 μm² per μm³ by 5 eV. The sphere's plasmon needs ε₁ near −3.5 and a small ε₂.", "From 0.79 eV to 0.94 eV the crystal is hyperbolic: ε₁ is negative for one polarisation and positive for another, and in both larger in size than ε₂. The loss matters least at 0.91 eV, where ε is −16 + 12i along a, 11 + 25i along b and 20 + 15i along c. Its lower end is set by the positive ε₁, and just beyond it ε is 18 + 18i along c. Its upper end is set by the negative ε₁, and just beyond it ε is −12 + 13i along a."]}, "run_times": {"this_property": ["r²SCAN single point with independent-particle optics (3 atoms, 1,296 k-points, 51 bands, k·p interpolation between the k-points): 45 s on 4 vCPUs (AMD EPYC)."]}}